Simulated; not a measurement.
{"formula": "CsCe2S6", "space_group": "Immm", "property": "relaxed structure and formation energy", "method": {"name": "r²SCAN+rVV10", "program": "dft", "known_error": "On compounds with a large volume per atom in our tests, it missed measured formation enthalpies by 0.06 eV per atom and volumes by 1.7% on average. Its competing phases and elements may have used any of our builds. Put on one zero, their energies agreed within 0.13 meV per atom in nine of ten, but about one magnetic run in fifty ended in another state."}, "notes": ["A learned potential took the relaxation's first steps, and DFT finished it. No distortion of lower symmetry was looked for, except any that an order of spins or orbitals brings, so the crystal may be unstable against one.", "The hull is built from a list of measured and predicted phases of these elements, in the same method. Most of those were relaxed by a learned potential and then loosely by DFT, which in a few left the potential's cell as it was.", "The states at the Fermi level are averaged over about 0.1 eV.", "A label such as S1 counts that element's sites, in the structure's order.", "The formation energy is relative to bcc Cs, fcc Ce and orthorhombic S₈.", "r²SCAN leaves the 4f electron of trivalent Ce at the Fermi level, which can make an insulator a metal. A partly filled 4f shell has several states in r²SCAN, and a calculation can end in one that is up to 0.1 eV per atom above the lowest.", "r²SCAN+rVV10 can give a metal moments that are too large, or that the real one lacks, and can choose the wrong order.", "The moment on Ce is the spin alone, without the orbital moment, which opposes the spin and is usually larger."], "caution": "Some of these results are doubtful; see the notes after them.", "structure": {"cell": {"a": 4.092, "b": 5.42, "c": 23.216}, "sites": [["Cs", "2a", 0, 0, 0], ["Ce", "4i", 0, 0, 0.191], ["S", "4j", 0.5, 0, 0.2733], ["S", "8l", 0, 0.3072, 0.3841]], "relaxed_in": "r²SCAN+rVV10", "before_relaxation": {"source": "a calculated one, made by putting other elements into a structure from the Materials Project or the Crystallography Open Database and relaxing it with the learned potential PET-OMat", "space_group": "Immm", "cell": {"a": 4.153, "b": 5.471, "c": 23.531}, "sites": [["Cs", "2a", 0, 0, 0], ["Ce", "4i", 0, 0, 0.1919], ["S", "4j", 0.5, 0, 0.2721], ["S", "8l", 0, 0.3091, 0.3825]]}}, "values": {"formation_energy_eV_per_atom": -1.705, "energy_above_hull_meV_per_atom": 15, "cohesive_energy_eV_per_atom": 4.81, "band_gap_eV": 0.0, "states_at_fermi_level_per_eV_per_atom": 0.53, "unenhanced_sommerfeld_coefficient_mJ_per_K2_per_mol_of_atoms": 1.24, "density_g_per_cm3": 3.91, "volume_Å3_per_atom": 28.61, "magnetic_order": "ferromagnetic", "kind_of_order_is_decided_in_this_method": false, "net_moment_μB_per_formula_unit": 1.0, "dimensions_of_bonding": 3, "is_polar": false, "nearest_neighbours_Å": {"S–S": 2.09, "Ce–S": 2.8, "Cs–S": 3.54}, "neighbours": {"Cs": "8 S at 3.54 Å", "Ce": "8 S (2 at 2.80, 2 at 2.83 and 4 at 2.88 Å)", "S1": "4 Ce (2 at 2.80 and 2 at 2.83 Å)", "S2": "1 S at 2.09 Å, 2 Ce at 2.88 Å and 2 Cs at 3.54 Å"}, "lowest_mixture_of_other_formulas": [{"formula": "Ce3S5", "space_group": "Pnma", "share_of_atoms": 0.444, "formation_energy_eV_per_atom": -2.321, "structure_is_by_analogy": true}, {"formula": "Cs2S5", "space_group": "P2_12_12_1", "share_of_atoms": 0.389, "formation_energy_eV_per_atom": -0.779, "structure_is_from": "the Materials Project"}, {"formula": "CeS2", "space_group": "P2_1/c", "share_of_atoms": 0.167, "formation_energy_eV_per_atom": -2.07, "structure_is_from": "the Materials Project"}], "energy_above_that_mixture_meV_per_atom": -26}, "notes_on_the_results": {"notes": ["Through its 8 S, Ce shares faces with 2 Ce, edges with 4 Ce, and corners with 2 Ce. That count leaves out Cs.", "The crystal lies 15 meV per atom above another structure of this formula, one built by analogy with a form of CsTh₂Te₆, in space group Amm2. That structure has a formation energy of −1.720 eV per atom and 27.9 Å³ per atom, and is listed with 9 atoms in its primitive cell. On its own mesh of k-points, that structure's gap is zero in r²SCAN+rVV10 (a full calculation may find another magnetic order, and a gap that differs by about 1 eV).", "The magnetic order is undecided, since the lowest states are too close to rank with confidence."]}, "run_times": {"relaxation_and_ground_state": ["The learned potential PET-MAD, first guess at the structure, which DFT may not use (9 atoms): 15 s on 4 vCPUs (AMD EPYC).", "r²SCAN+rVV10 single point, 2 runs (9 atoms): 20 s (48 k-points, spin-polarised) and 23 s (240 k-points, light settings) on 4 vCPUs (Intel Xeon).", "r²SCAN+rVV10 single point, 14 runs (spin-polarised): from 6 s (9 atoms, 400 k-points, light settings) to 53 s (36 atoms, 100 k-points, light settings) on 16 vCPUs, summing to 4.8 min.", "r²SCAN+rVV10 relaxation (9 atoms, 160 k-points, spin-polarised, 6 steps): 23 s on 16 vCPUs (Intel Xeon).", "r²SCAN+rVV10 single point, 2 runs (18 atoms, 100 k-points, spin-polarised, light settings): 54 to 67 s each on 16 vCPUs (Intel Xeon).", "r²SCAN+rVV10 single point with band energies, 2 runs (9 atoms, 400 k-points, spin-polarised): 21 s (bands at 31 k-points) and 26 s (bands at 176 k-points) on 16 vCPUs (Intel Xeon).", "Together these used 2.2 vCPU-hours."]}}